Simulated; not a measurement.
{"title": "On GaN(0001), with three F for every four top Ga atoms, one Ga atom takes 2 hfac in exchange for the surface's halide", "sort": "ligand exchange", "process": "A model of a step in thermal atomic layer etching. Materials and reagents are varied systematically, so this pair needn't be a known or workable etch.", "surface": "GaN(0001), with three F for every four top Ga atoms. The reacting atom is one of the top Ga atoms, chosen for its bonds to F. It starts with 3 N and 3 F as neighbours, of which no F is terminal.", "notation": "Each energy is that of its equation's right side less the left, so it's negative where energy is released. What isn't in square brackets is a gas. hfac is hexafluoroacetylacetonate.", "series": [{"series": "On fluorides and fluorinated surfaces, a metal atom takes 2 hfac in exchange for the surface's halide", "what_changes": "the surface", "here": "GaN(0001), with three F for every four top Ga atoms"}, {"series": "On GaN(0001), with three F for every four top Ga atoms, one Ga atom takes 2 of an anionic ligand in exchange for the surface's halide", "what_changes": "the ligand", "here": "hfac"}, {"series": "On GaN(0001), with three F for every four top Ga atoms, one Ga atom takes one hfac after another", "what_changes": "their number", "here": 2}], "method": {"slab": "The slab was cut from the bulk crystal, with 4 bilayers, and H on three in four of the back's N atoms, which fills its bands. The lowest 2 bilayers and those H are held. A search with a learned potential then led to a lower form of its top, which DFT confirmed and relaxed. For this record DFT relaxed all but the 76 held atoms of the slab's 152 (Ga₆₄N₆₄H₁₂F₁₂), in a periodic cell of 12.71 by 12.71 Å at 120° (1.40 nm²) that is 30 Å high.", "dft": "Plane-wave PAW DFT in our DFT code, with a cutoff of 570 eV (around which the plane waves fade out), the Γ point alone, Gaussian smearing of 0.02 eV and a dipole correction. Each gas is one molecule in a box, at the same cutoff. Structures were converged on r²SCAN+rVV10's own forces, to 0.03 eV/Å unless a doubt says otherwise, by our optimiser, in which a learned potential only chooses the next point. Each energy is then a single point with a search for lower electronic states, magnetic ones included. The values in HSE06-D3(BJ), rev-vdW-DF2, RPBE and ωB97M-V are such single points on r²SCAN+rVV10's structures, and not those methods' own minima or saddles. RPBE has no dispersion term, so can put a state that dispersion binds, as it does a large adsorbed molecule, far too high.", "search": "Each changed surface was searched with the potential PET-MAD-S 1.6, learned from r²SCAN without spin, with D3(BJ) added, in 192 to 768 relaxations from random starts, short hot dynamics, ligands placed anew and hops of anions. Only forms in which every ligand is whole and bonded to the reacting atom, and no other metal atom has moved by over 1.6 Å, were counted. Those counts include a deeper search, from new starts and with more moves of anions, for the surface with 2 hfac on its Ga atom and 2 F fewer. Molecules' shapes and spins were searched with the learned potential OrbMol-v2. DFT relaxed the lowest one or few of each, and its own lowest is given. A lower form may exist."}, "known_errors": ["This sort missed our check against the temperatures at which chlorosilanes and TiCl₄ begin to etch fluoride powders, which tests only an order. Over 17 cases, the energy of an atom's whole removal from one flat face in r²SCAN+rVV10 put 28 of 38 like pairs (74%) in the measured order, where the mark was 75% and chance gives 50%. Those cases rest on seven slabs, and no other ligand or sort of surface was tested.", "A search with twice the effort and another seed led DFT to a form of one of the changed surfaces over 0.1 eV lower in 11 of 46 repeated cases (by up to 1.33 eV). Those repeats were made without any deeper search. On halides, slabs with 1.5 to 2.1 times the atoms changed 12 cases' energies by 0.076 eV on average (2.1% of their mean size), and by at most 0.22. VASP, on the same structures and where it found the same total moments, changed 26 cases' energies by 0.035 eV on average (1.3% of their mean size), and by at most 0.18. A finer k-mesh changed 24 cases' energies by 0.007 eV on average (0.2% of their mean size), and by at most 0.08.", "With two or more ligands on the atom, one search alone can miss a far lower form. ", "Molecules and crystals passed our check of the changes between like cases, against measured or tabulated enthalpies, which include the vibrations that these energies lack. r²SCAN+rVV10's mean errors, with their shares of the enthalpies' mean size, were 0.17 eV (5%) for 19 sublimations of halides, 0.10 eV (9%) for 13 gaseous dimers and adducts, 0.31 eV (33%) for 9 gas reactions that each exchange two to four F for Cl (half of it from InF₃ alone) and 0.33 eV (35%) for 4 reactions that form gaseous acetylacetonates. In the first two groups its values mostly lie above the enthalpies. On r²SCAN+rVV10's structures the four shares were 4, 8, 50 and 52% in HSE06-D3(BJ); 11, 10, 39 and 46% in rev-vdW-DF2; 43, 42, 41 and 53% in RPBE; 4, 5, 35 and 24% in ωB97M-V.", "Energies are electronic ones, extrapolated to no smearing, with no zero-point, thermal or entropy terms and no spin–orbit coupling. They hold for this slab and coverage, and the slab's size wasn't varied for this case.", "These are differences between minima. No barrier was calculated, nor any decomposition of the ligands, and each gas is the one written molecule, though some would condense or form larger ones."], "doubts": ["The slab is undoped, so the field of the crystal's spontaneous polarisation isn't screened by carriers.", "Some of these results are doubtful; see the notes after them."], "values": [{"quantity": "energy to take up the last ligand from its acid", "definition": "[the surface with 1 hfac on its Ga atom and 1 F fewer] + Hhfac → [the surface with 2 hfac on its Ga atom and 2 F fewer] + HF", "eV": {"r²SCAN+rVV10": 2.09, "HSE06-D3(BJ)": 1.99, "rev-vdW-DF2": 2.45, "RPBE": 2.58, "ωB97M-V": 2.21}, "agreement": "The 4 methods with dispersion agree on the sign, and span 0.46 eV, or 22% of r²SCAN+rVV10's value. RPBE, without dispersion, has the same sign as r²SCAN+rVV10."}], "notes": ["With 1 hfac, 8 of the surface's own F have gone to new sites, and that state's energy includes this, on which the methods can differ much.", "In the search for the surface with 2 hfac on its Ga atom and 2 F fewer, the learned potential met a form 2.99 eV below its own lowest, in which a ligand was no longer bonded to the reacting atom, and which DFT didn't calculate. That form was passed over, so the state may be metastable.", "With 2 hfac, the Ga atom has moved 4.7 Å from its site, and is already partly removed, with no bond left to the N of the crystal."], "states": {"about": "All of these are r²SCAN+rVV10's, unless a key names another method. An atom's number is its place in the cell, and a bonded neighbour is any atom within about 1.3 times the sum of the covalent radii. A slab's gap and edges are those of the whole thin slab at its k-points, surface states and underside included, so they aren't the material's own. The dipole is the whole cell's, and is positive where its positive end is on top. Numbers differ from state to state. Positions are those of the reacting atom, its ligands and their bonded neighbours, or of the atoms around a vacancy, with the vacuum along +z.", "each": [{"state": "the starting surface", "formula": "Ga₆₄N₆₄H₁₂F₁₂", "bonded_neighbours_Å": {"Ga127": "N107 1.98, N111 1.98, N100 1.99, F144 2.08, F147 2.12, F151 2.23"}, "bonds_that_tie_it_to_the_surface_Å": {"Ga127": [1.98, 1.98, 1.99, 2.08, 2.12, 2.23]}, "bader_charges_e": {"Ga127": 1.9}, "gap_eV": {"r²SCAN+rVV10": 2.46, "HSE06-D3(BJ)": 3.31}, "band_edges_from_the_vacuum_eV": {"r²SCAN+rVV10": {"highest_filled": -8.17, "lowest_empty": -5.71}, "HSE06-D3(BJ)": {"highest_filled": -8.77, "lowest_empty": -5.46}}, "dipole_e_Å": -3.0, "positions_Å": "N100 4.76 9.99 14.63; N107 3.06 7.34 14.71; N111 1.66 10.11 14.63; Ga127 3.17 9.15 15.49; F144 3.44 10.85 16.66; F147 4.53 8.06 16.69; F151 1.40 8.51 16.68"}, {"state": "the surface with 1 hfac on its Ga atom and 1 F fewer", "formula": "Ga₆₄C₅H₁₃N₆₄O₂F₁₇", "other_starts_relaxed_by_dft_lie_higher_by_eV": [0.0, 0.12, 0.12], "bonded_neighbours_Å": {"Ga127": "N100 1.91, N111 1.93, N107 1.94, O152 1.92"}, "bonds_that_tie_it_to_the_surface_Å": {"Ga127": [1.91, 1.93, 1.94]}, "ligands'_bonds_to_metal_atoms_Å": ["hfac: O152–Ga127 1.92, O164–Ga121 1.95"], "rise_from_its_starting_place_Å": -0.15, "bader_charges_e": {"Ga127": 1.77, "O152": -1.25, "O164": -1.25, "sum over the ligands": -0.71}, "gap_eV": {"r²SCAN+rVV10": 2.52, "HSE06-D3(BJ)": 3.35}, "dipole_e_Å": -2.51}, {"state": "the surface with 2 hfac on its Ga atom and 2 F fewer", "formula": "Ga₆₄C₁₀H₁₄N₆₄O₄F₂₂", "other_starts_relaxed_by_dft_lie_higher_by_eV": [0.04, 0.06, 0.13], "bonded_neighbours_Å": {"Ga127": "O151 1.89, O177 1.91, O165 1.92, F144 1.94, F149 1.94, F141 1.96"}, "bonds_that_tie_it_to_the_surface_Å": {"Ga127": [1.94, 1.94, 1.96]}, "ligands'_bonds_to_metal_atoms_Å": ["hfac: O151–Ga127 1.89, F162–Ga113 2.11, O163–Ga125 1.91", "hfac: O165–Ga127 1.92, O177–Ga127 1.91"], "rise_from_its_starting_place_Å": 2.78, "bader_charges_e": {"Ga127": 2.17, "O151": -1.23, "O163": -1.25, "O165": -1.2, "O177": -1.19, "sum over the ligands": -1.33}, "gap_eV": {"r²SCAN+rVV10": 1.68, "HSE06-D3(BJ)": 2.54}, "band_edges_from_the_vacuum_eV": {"r²SCAN+rVV10": {"highest_filled": -6.63, "lowest_empty": -4.96}, "HSE06-D3(BJ)": {"highest_filled": -7.28, "lowest_empty": -4.74}}, "dipole_e_Å": -2.48, "positions_Å": "Ga113 -3.16 14.68 15.15; Ga125 -0.02 14.66 15.35; Ga127 3.25 12.95 18.26; F141 4.67 12.46 17.00; F144 1.99 12.02 17.12; F149 3.10 14.51 17.12; O151 1.70 13.61 19.12; C152 1.18 14.54 19.78; C153 1.94 15.04 21.02; F154 2.84 15.95 20.64; F155 1.12 15.61 21.91; F156 2.58 14.04 21.62; C157 -0.08 15.07 19.50; C158 -0.76 14.83 18.32; C159 -2.30 14.82 18.48; F160 -2.77 15.80 19.21; F161 -2.67 13.66 18.98; F162 -2.99 14.91 17.24; O163 -0.25 14.46 17.23; H164 -0.59 15.62 20.28; O165 3.72 11.24 19.03; C166 4.95 11.04 19.28; C167 5.39 9.59 19.04; F168 6.54 9.28 19.62; F169 5.57 9.44 17.68; F170 4.46 8.72 19.40; C171 5.90 11.96 19.67; C172 5.58 13.32 19.75; C173 6.54 14.29 20.47; F174 7.79 13.80 20.52; F175 6.10 14.43 21.73; F176 6.57 15.48 19.90; O177 4.52 13.87 19.36; H178 6.90 11.64 19.90"}, {"state": "Hhfac", "formula": "C₅H₂O₂F₆", "bonded_neighbours_Å": {"H1": "O14 1.01"}, "bader_charges_e": {"H1": 0.65, "O14": -1.16}}, {"state": "HF", "formula": "HF", "bonded_neighbours_Å": {"H1": "F2 0.92"}, "bader_charges_e": {"H1": 0.72, "F2": -0.72}}]}, "notes_on_the_results": {"doubts": ["In the surface with 2 hfac on its Ga atom and 2 F fewer the ligands come within 2.7 Å of their periodic images, so its energy is that of a crowded layer."]}, "run_times": ["r²SCAN+rVV10 relaxation in our DFT code, with the learned potential PET-MAD choosing the steps, 9 runs (152 to 178 atoms): 86 to 515 s each on 16 vCPUs (AMD EPYC, Intel Xeon).", "r²SCAN+rVV10 single point in our DFT code, with a search for lower electronic states, 9 runs (152 to 178 atoms): 97 to 254 s each on 16 vCPUs (AMD EPYC, AMD EPYC 9755, Intel Xeon, Intel Xeon 6975P-C).", "search for low forms with the learned potential PET-MAD and D3(BJ), 4 runs (152 to 178 atoms): 3,338 to 9,924 s each on 16 vCPUs (AMD EPYC, Intel Xeon).", "rev-vdW-DF2 single point in our DFT code, with a search for lower electronic states, 3 runs (152 to 178 atoms): 137 to 261 s each on 16 vCPUs (AMD EPYC 9755, Intel Xeon).", "RPBE single point in our DFT code, with a search for lower electronic states, 3 runs (152 to 178 atoms): 160 to 247 s each on 16 vCPUs (Intel Xeon).", "HSE06-D3(BJ) single point in our DFT code, with a search for lower electronic states (152 atoms): 371 s on 16 vCPUs (AMD EPYC).", "ωB97M-V single point in our DFT code, with a search for lower electronic states (152 atoms): 1,435 s on 16 vCPUs (Intel Xeon).", "HSE06-D3(BJ) single point in our DFT code, with a search for lower electronic states, 2 runs (165 to 178 atoms): 20 to 23 s each on one H100.", "ωB97M-V single point in our DFT code, with a search for lower electronic states, 2 runs (165 to 178 atoms): 43 to 45 s each on one H100.", "search for a molecule's low forms with the learned potential OrbMol-v2, 2 runs (2 to 15 atoms): 16 to 82 s each on 8 vCPUs (AMD EPYC).", "r²SCAN+rVV10 relaxation of a molecule in our DFT code, with the learned potential OrbMol-v2 choosing the steps, 2 runs (2 to 15 atoms): 12 to 27 s each on 16 vCPUs (AMD EPYC).", "r²SCAN+rVV10 single point of a molecule in our DFT code, with a search for lower electronic states (15 atoms): 29 s on 16 vCPUs (AMD EPYC).", "rev-vdW-DF2 single point of a molecule in our DFT code, with a search for lower electronic states (15 atoms): 20 s on 16 vCPUs (AMD EPYC).", "RPBE single point of a molecule in our DFT code, with a search for lower electronic states (15 atoms): 13 s on 16 vCPUs (AMD EPYC).", "HSE06-D3(BJ) single point of a molecule in our DFT code, with a search for lower electronic states (15 atoms): 19 s on one H200.", "ωB97M-V single point of a molecule in our DFT code, with a search for lower electronic states (15 atoms): 22 s on one H200.", "r²SCAN+rVV10 single point of a molecule in our DFT code, with a search for lower electronic states (2 atoms): 32 s on 8 vCPUs (AMD EPYC).", "rev-vdW-DF2 single point of a molecule in our DFT code, with a search for lower electronic states (2 atoms): 18 s on 8 vCPUs (AMD EPYC).", "RPBE single point of a molecule in our DFT code, with a search for lower electronic states (2 atoms): 9 s on 8 vCPUs (AMD EPYC).", "HSE06-D3(BJ) single point of a molecule in our DFT code, with a search for lower electronic states (2 atoms): 19 s on 8 vCPUs (AMD EPYC).", "ωB97M-V single point of a molecule in our DFT code, with a search for lower electronic states (2 atoms): 66 s on 8 vCPUs (AMD EPYC)."]}